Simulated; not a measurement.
{"formula": "Cs3WS4", "space_group": "Pnma", "property": "electric field gradients and quadrupole couplings", "method": {"name": "r²SCAN+rVV10", "program": "dft", "known_error": "In our tests on 74 crystals, none a known magnet or with a U, 83 quadrupole couplings lay typically 10% from the measured ones, but small ones can be far off, and in four salts with nearly degenerate d orbitals Fe's Mössbauer splittings were mostly 1.6 to 3 times too large."}, "notes": ["The gradients are for atoms at rest. Vzz is the tensor's principal value of largest size. A coupling is the size of eQVzz/h, for the isotope's tabulated quadrupole moment Q (Stone, IAEA, INDC(NDS)-0833, 2021). A site's number counts its element's sites in the structure's order.", "Spin–orbit coupling is left out, which can move the gradients at and beside W. In our tests it moved some heavy elements' by next to nothing, and Bi's in Bi₂Se₃ by over half.", "We haven't compared a gradient at W with measurement, so the known error doesn't cover it.", "The gradients are those of the magnetic state, whose order, uneven filling of the orbitals or slight distortion can give a site a gradient or an asymmetry that the structure's symmetry forbids. Where it makes a site's atoms differ, the largest is given. An NQR line leaves out the hyperfine field of that order, which would split it.", "The remaining notes are on the crystal's structure and ground state.", "The magnetic orders were compared without spin–orbit coupling, which is strong on W, and can change which is lowest.", "r²SCAN+rVV10 can choose the wrong magnetic order, or give one to a crystal that really has none."], "caution": "The crystal's structure or ground state is in some doubt; see the notes after the results.", "values": {"sites": {"Cs1": {"Vzz_1e21_V_per_m2": 7.15, "asymmetry": 0.67, "isotope": "133Cs", "quadrupole_coupling_size_MHz": 0.593, "highest_NQR_line_MHz": 0.121}, "Cs2": {"Vzz_1e21_V_per_m2": 5.82, "asymmetry": 0.08, "isotope": "133Cs", "quadrupole_coupling_size_MHz": 0.483, "highest_NQR_line_MHz": 0.103}, "W": {"Vzz_1e21_V_per_m2": -14.1, "asymmetry": 0.2}, "S1": {"Vzz_1e21_V_per_m2": -3.42, "asymmetry": 0.55, "Vzz_axis": "at 90° to its shortest bond (to W)", "isotope": "33S", "quadrupole_coupling_size_MHz": 5.74, "highest_NQR_line_MHz": 3.01}, "S2": {"Vzz_1e21_V_per_m2": -3.51, "asymmetry": 0.71, "Vzz_axis": "along a", "isotope": "33S", "quadrupole_coupling_size_MHz": 5.88, "highest_NQR_line_MHz": 3.18}, "S3": {"Vzz_1e21_V_per_m2": -2.44, "asymmetry": 0.19, "Vzz_axis": "at 82° to its shortest bond (to W)", "isotope": "33S", "quadrupole_coupling_size_MHz": 4.1, "highest_NQR_line_MHz": 2.06}}}, "structure": {"cell": {"a": 9.791, "b": 11.391, "c": 9.914}, "sites": [["Cs", "4c", 0.1501, 0.25, 0.0837], ["Cs", "8d", 0.0409, 0.5387, 0.294], ["W", "4c", 0.2256, 0.25, 0.519], ["S", "4c", 0.0158, 0.25, 0.4263], ["S", "4c", 0.214, 0.25, 0.7446], ["S", "8d", 0.1713, 0.5827, 0.9593]], "relaxed_in": "r²SCAN+rVV10", "starting_structure": "a guess, made by putting other elements into another crystal's structure, and relaxing or resizing it with learned potentials"}, "ground_state": {"method": "r²SCAN+rVV10", "program": "dft", "energy_above_hull_meV_per_atom": 0, "magnetic_order": "antiferromagnetic"}, "notes_on_the_results": {"notes": ["By Löwdin's projections, S1's p orbital along the axis of Vzz holds 1.62 electrons, and the two across it 1.49 each on average; S2's p orbital along the axis of Vzz holds 1.61 electrons, and the two across it 1.48 each on average; S3's p orbital along the axis of Vzz holds 1.61 electrons, and the two across it 1.49 each on average. These counts move charge from anions to cations, so they compare only between sites with like neighbours, and to about 0.03 electron. In our tests an imbalance of under 0.2 electron followed the gradient poorly.", "The remaining notes are on the crystal's structure and ground state.", "Calculated moments can open a gap as narrow as this crystal's in one that is really a metal, as r²SCAN's do in TaSe₂, though a real gap may also be wider."]}, "run_times": {"this_property": ["r²SCAN+rVV10 single point with electric field gradients (32 atoms, 36 k-points, spin-polarised): 1.7 min on 16 vCPUs (AMD EPYC).", "r²SCAN+rVV10 single point (32 atoms, 36 k-points, spin-polarised): 4.9 min on 16 vCPUs (Intel Xeon).", "Together these used 1.8 vCPU-hours."]}}